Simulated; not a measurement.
{"formula": "Sr6Al7O16F", "space_group": "I-42d", "property": "spin–orbit splittings at the band edges", "method": {"name": "r²SCAN with spin–orbit coupling", "program": "dft", "known_error": "In our tests on 11 semiconductors with no atom heavier than tellurium, r²SCAN's split-off energies were typically 5% under the measured ones (in Carrier and Wei, arXiv:cond-mat/0403409), while its gaps are usually too narrow, and its spin splittings have had only one test against measurement (Sakano et al., arXiv:1205.3005)."}, "notes": ["The bands, and so the gap, were made self-consistent with spin–orbit coupling, with no atom moved.", "The remaining notes are on the crystal's structure and ground state.", "The gap in r²SCAN is typically 20 to 30% too narrow, by our tests."], "values": {"r²SCAN_gap_without_the_coupling_eV": 4.17, "r²SCAN_gap_with_the_coupling_eV": 4.17, "valence_top_at": "Γ", "conduction_bottom_at": "Γ", "valence_spin_splitting_meV": 0, "valence_spin_splitting_coefficient_α_eV_Å": "under 0.05", "conduction_spin_splitting_meV": 0, "conduction_spin_splitting_coefficient_α_eV_Å": "under 0.05"}, "structure": {"cell": {"a": 12.376, "c": 12.187}, "sites": [["Sr", "8c", 0, 0, 0.2993], ["Sr", "8d", 0.1057, 0.25, 0.125], ["Sr", "8d", 0.6403, 0.25, 0.125], ["Al", "4a", 0, 0, 0], ["Al", "8d", 0.3731, 0.25, 0.125], ["Al", "16e", 0.0163, 0.7301, 0.392], ["O", "16e", 0.0378, 0.2021, 0.7262], ["O", "16e", 0.048, 0.6021, 0.3373], ["O", "16e", 0.0669, 0.1907, 0.3119], ["O", "16e", 0.1474, 0.7153, 0.8309], ["F", "4b", 0, 0, 0.5]], "relaxed_in": "r²SCAN", "starting_structure": "a guess, made by putting other elements into another crystal's structure, and relaxing or resizing it with learned potentials"}, "ground_state": {"method": "r²SCAN", "program": "dft", "energy_above_hull_meV_per_atom": 1, "magnetic_order": "none"}, "notes_on_the_results": {"notes": ["Without the coupling, neither edge is a threefold level that lies clear of the other bands, so no split-off energy is given.", "Spins at the valence edge: the band's two branches lie within 1 meV of each other. Near Γ they have no splitting that is linear in k, or one with a coefficient under 0.05 eV Å.", "Spins at the conduction edge: the band's two branches lie within 1 meV of each other. Near Γ they have no splitting that is linear in k, or one with a coefficient under 0.05 eV Å."]}, "run_times": {"this_property": ["r²SCAN+SOC single point with band energies (60 atoms, 16 k-points, with a search for the band edges over many further k-points): 4.5 min on 16 vCPUs (AMD EPYC)."]}}